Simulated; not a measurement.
{"formula": "Y2PdAl6Si4", "space_group": "R-3m", "property": "electric field gradients and quadrupole couplings", "method": {"name": "r²SCAN", "program": "dft", "known_error": "In our tests on 74 crystals, 83 quadrupole couplings of various elements lay typically 10% from the measured ones, and within 25% four times in five, though small ones can be far off."}, "notes": ["The gradients are for atoms at rest. Vzz is the tensor's principal value of largest size. A coupling is the size of eQVzz/h, for the isotope's tabulated quadrupole moment Q (Stone, IAEA, INDC(NDS)-0833, 2021). A site's number counts its element's sites in the structure's order."], "caution": "Some of these results are doubtful; see the notes after them.", "values": {"sites": {"Y": {"Vzz_1e21_V_per_m2": 0.25, "asymmetry": 0.0}, "Pd": {"Vzz_1e21_V_per_m2": null}, "Al1": {"Vzz_1e21_V_per_m2": -1.81, "asymmetry": 0.0, "Vzz_axis": "along c (towards a neighbouring Pd)", "isotope": "27Al", "quadrupole_coupling_size_MHz": 6.41, "highest_NQR_line_MHz": 1.92}, "Al2": {"Vzz_1e21_V_per_m2": -0.17, "asymmetry": 0.0, "Vzz_axis": "along c (towards a neighbouring Si)", "isotope": "27Al", "quadrupole_coupling_size_MHz": 0.599, "highest_NQR_line_MHz": 0.18}, "Al3": {"Vzz_1e21_V_per_m2": 2.01, "asymmetry": 0.0, "Vzz_axis": "along c (towards a neighbouring Si)", "isotope": "27Al", "quadrupole_coupling_size_MHz": 7.13, "highest_NQR_line_MHz": 2.14}, "Si1": {"Vzz_1e21_V_per_m2": -0.48, "asymmetry": 0.0}, "Si2": {"Vzz_1e21_V_per_m2": -0.77, "asymmetry": 0.0}}}, "structure": {"cell": {"a": 4.144, "c": 50.922}, "sites": [["Y", "6c", 0, 0, 0.4337], ["Pd", "3a", 0, 0, 0], ["Al", "6c", 0, 0, 0.0495], ["Al", "6c", 0, 0, 0.1848], ["Al", "6c", 0, 0, 0.3181], ["Si", "6c", 0, 0, 0.1351], ["Si", "6c", 0, 0, 0.2665]], "relaxed_in": "r²SCAN", "starting_structure": "a calculated one, made by putting other elements into a structure from the Materials Project or the Crystallography Open Database and relaxing it with the learned potential PET-OMat"}, "ground_state": {"method": "r²SCAN", "program": "dft", "energy_above_hull_meV_per_atom": 0, "magnetic_order": "none"}, "notes_on_the_results": {"notes": ["In 10²¹ V/m², Vzz comes out as −0.01 (asymmetry 0.00) at Pd. That isn't given as a value, since it changes much with the k-points.", "At Al2, a coarser mesh of k-points changes the gradient by 14%.", "By Löwdin's projections, Al1's p orbital along the axis of Vzz holds 0.80 electrons, and the two across it 0.61 each on average; Al2's p orbital along the axis of Vzz holds 0.66 electrons, and the two across it 0.64 each on average; Al3's p orbital along the axis of Vzz holds 0.60 electrons, and the two across it 0.75 each on average. These counts move charge from anions to cations, so they compare only between sites with like neighbours, and to about 0.03 electron. In our tests an imbalance of under 0.2 electron followed the gradient poorly.", "At Y, Si1 and Si2, a coarser mesh of k-points may change the gradient by up to a quarter, or by 0.04 × 10²¹ V/m² where it is small."]}, "run_times": {"this_property": ["r²SCAN single point with electric field gradients (13 atoms, 675 k-points): 6 s on 16 vCPUs (AMD EPYC).", "r²SCAN single point with electric field gradients (13 atoms, 361 k-points): 15 s on 4 vCPUs (AMD EPYC).", "r²SCAN single point (13 atoms, 361 k-points): 19 s on 4 vCPUs (AMD EPYC).", "Together these used 3.9 vCPU-minutes."]}}